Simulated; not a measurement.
{"material": "amorphous Si₉₁H₉ at 2.272 g/cm³", "family": "covalent amorphous films", "design": {"base": "Si", "second": "H", "second_percent": 9, "third": null, "third_percent": 0, "fourth": null, "fourth_percent": 0, "packing": 99}, "nominal_atomic_percent": {"H": 9.0, "Si": 91.0}, "method": "One cell of this glass, which learned potentials quenched from the melt and DFT then relaxed. One cell's values scatter about the glass's. Springs hindered gas molecules from forming while it was hot, and where there is Si they also hinder any O from bonding to C or H. The density is an input. So fast a quench leaves far more dangling bonds than a real film has, and the composition may really crystallise or unmix. VASP then calculated the cells in r²SCAN+rVV10 at one k-point, without spin. A cell counts as relaxed if no force is over 0.15 eV/Å. A learned potential proposes how the ions follow a strain or a field, and directions in which it slides are pinned. That can leave one cell's modulus a fifth too high. The moduli are Voigt's averages, an upper bound. Neighbours are counted within 0.4 Å of the sum of their covalent radii but not across four-membered rings, and their means are over the atoms other than hydrogen. The mean bond length averages each kind of bond's median, and leaves out bonds to hydrogen. The formation energy is from the elements' crystals and molecules, whose runs had their own cutoff and k-meshes, with no correction. The electrons' responses are plain r²SCAN's. The spectrum is of independent electrons on a finer mesh, with the empty bands raised by HSE06's shift. The index is at 633 nm, from ε∞ in a finite field, with that spectrum's dispersion. A defect's absorption can pull a cell's index below √ε∞.", "check_against_measurements": {"summary": "Against measurements on deposited films, at their measured densities, this method's mean error, and its root-mean-square error in a change, were: Young's modulus 15% high and 31% (9 cases, and 4 with no value); index 31% high and 76% (10 cases, and 7 with no value); dielectric constant κ 4% low and 23% (13 cases, and 1 with no value). Over amorphous materials of all sorts, they were 1% high and 2% for 50 bond lengths, and 1% high and 13% for 53 coordination numbers. The index did no better than predicting no change. No formation energy or thermal conductivity was compared.", "properties": {"Young's modulus": {"bar": "missed, with an error in a change of 31%, against a bar of 22% and 143% for predicting no change", "least_change_taken_as_resolved": "37%"}, "dielectric constant κ": {"bar": "missed, with an error in a change of 23%, against a bar of 15% and 40% for predicting no change", "least_change_taken_as_resolved": "27%"}, "mean bond length": {"bar": "missed, with an error in a change of 2.7% among films, against a bar of 2% and 22% for predicting no change", "least_change_taken_as_resolved": "4%"}, "mean coordination number": {"bar": "missed, with an error in a change of 13% (15% among films), against a bar of 10% and 69% for predicting no change", "least_change_taken_as_resolved": "17%"}}, "failed": {"refractive index": "an error in a change of 76%, against a bar of 3.5% and 18% for predicting no change"}}, "atoms_in_the_cell": {"H": 10, "Si": 99}, "density_g_per_cm3": 2.272, "youngs_modulus_gpa": 119.098, "mean_coordination": 3.98, "mean_bond_length_angstrom": 2.362, "formation_energy_ev_per_atom": 0.253, "pressure_gpa": -0.092, "static_dielectric_constant": 14.396, "refractive_index": 4.469, "bulk_modulus_gpa": 72.782, "shear_modulus_gpa": 48.521, "electronic_dielectric_constant": 13.738, "hse06_gap_between_levels_at_gamma_ev": 1.321, "failures": [], "structure_from_the_learned_potential": {"cubic_cell_side_angstrom": 12.682, "positions_angstrom": {"H": [[11.59, 12.366, 6.852], [2.696, 5.777, 7.208], [10.685, 12.455, 9.274], [9.128, 8.272, 3.999], [6.826, 6.621, 2.603], [4.87, 1.921, 7.912], [10.599, 10.492, 8.907], [4.813, 7.077, 2.501], [10.984, 5.84, 9.053], [5.89, 2.658, 1.57]], "Si": [[2.857, 3.175, 5.557], [10.764, 6.939, 5.265], [5.711, 0.695, 7.851], [0.382, 1.212, 2.784], [11.949, 8.127, 3.618], [12.266, 10.416, 2.854], [12.571, 6.62, 0.489], [12.393, 5.652, 6.335], [7.284, 1.498, 4.193], [12.505, 10.675, 0.546], [0.158, 2.144, 7.116], [3.199, 7.345, 5.432], [9.594, 9.399, 1.421], [2.097, 10.51, 4.752], [10.761, 7.326, 1.753], [1.651, 7.258, 9.279], [9.507, 5.959, 11.204], [4.043, 5.371, 0.313], [1.378, 10.741, 8.314], [2.768, 4.298, 11.384], [2.209, 0.069, 3.895], [9.619, 1.698, 11.677], [6.786, 11.676, 0.521], [8.078, 3.364, 5.431], [8.194, 4.739, 9.719], [2.23, 1.582, 9.609], [5.072, 5.786, 5.078], [0.661, 9.53, 6.397], [3.354, 0.436, 0.305], [5.954, 10.473, 5.715], [7.666, 9.968, 7.27], [10.679, 4.996, 7.863], [7.903, 0.917, 8.475], [6.081, 4.387, 12.406], [6.484, 4.584, 6.686], [0.576, 8.709, 12.192], [7.677, 9.603, 0.096], [0.311, 1.738, 0.431], [11.126, 3.107, 0.116], [11.065, 8.929, 6.49], [7.966, 2.451, 10.23], [11.265, 12.612, 3.618], [3.668, 9.586, 1.213], [8.324, 5.761, 7.622], [0.895, 5.163, 10.226], [5.883, 7.639, 10.195], [10.301, 11.092, 12.628], [6.559, 7.658, 12.504], [11.004, 9.048, 8.819], [2.716, 9.602, 11.79], [1.526, 7.318, 3.614], [7.638, 7.905, 8.517], [3.654, 10.153, 8.437], [4.134, 2.825, 10.164], [2.971, 4.238, 1.973], [8.89, 0.166, 0.657], [7.951, 5.758, 0.337], [0.575, 0.69, 11.008], [8.898, 10.186, 10.928], [1.671, 11.683, 12.144], [3.857, 9.598, 6.1], [1.011, 5.429, 2.266], [4.109, 0.19, 2.527], [0.366, 9.132, 9.86], [5.288, 12.68, 11.698], [9.483, 10.474, 5.8], [4.599, 7.474, 1.08], [8.737, 5.761, 4.562], [6.561, 9.492, 3.737], [3.643, 8.394, 9.955], [9.309, 5.502, 2.285], [5.081, 4.178, 8.523], [1.862, 9.443, 2.721], [1.381, 7.284, 6.939], [9.364, 8.068, 10.084], [5.366, 10.895, 2.206], [3.22, 0.869, 5.822], [7.64, 11.327, 9.205], [5.473, 2.125, 2.907], [10.504, 12.585, 5.854], [5.622, 0.147, 5.618], [0.525, 3.651, 5.386], [6.726, 7.053, 4.015], [1.268, 3.488, 8.671], [3.051, 4.365, 7.524], [10.891, 2.618, 8.242], [10.311, 3.355, 2.301], [6.019, 5.357, 10.256], [2.433, 2.635, 0.365], [12.479, 3.511, 3.208], [5.983, 2.223, 11.423], [1.731, 0.372, 7.66], [11.673, 5.122, 11.655], [9.301, 1.753, 6.785], [9.312, 1.126, 2.78], [5.271, 11.713, 9.446], [11.112, 0.99, 10.023], [4.252, 3.908, 3.868], [8.867, 9.716, 3.646]]}}, "structure_relaxed_by_dft": {"cubic_cell_side_angstrom": 12.682, "positions_angstrom": {"H": [[11.571, 12.375, 6.881], [2.716, 5.765, 7.166], [10.697, 12.481, 9.227], [9.153, 8.265, 4.01], [6.843, 6.656, 2.565], [4.795, 1.874, 7.917], [10.604, 10.501, 8.891], [4.802, 7.058, 2.508], [11.026, 5.875, 9.086], [5.846, 2.628, 1.554]], "Si": [[2.865, 3.18, 5.567], [10.792, 6.952, 5.237], [5.687, 0.687, 7.865], [0.347, 1.222, 2.794], [11.988, 8.094, 3.585], [12.25, 10.398, 2.854], [12.583, 6.599, 0.471], [12.401, 5.662, 6.346], [7.277, 1.512, 4.174], [12.51, 10.686, 0.548], [0.165, 2.143, 7.119], [3.195, 7.335, 5.448], [9.608, 9.389, 1.43], [2.086, 10.514, 4.745], [10.775, 7.326, 1.721], [1.647, 7.239, 9.273], [9.503, 5.969, 11.206], [4.027, 5.361, 0.311], [1.37, 10.744, 8.343], [2.75, 4.276, 11.388], [2.168, 0.077, 3.896], [9.625, 1.689, 11.665], [6.791, 11.672, 0.529], [8.071, 3.385, 5.409], [8.177, 4.744, 9.726], [2.254, 1.59, 9.631], [5.084, 5.792, 5.07], [0.643, 9.553, 6.4], [3.372, 0.447, 0.303], [5.949, 10.473, 5.723], [7.669, 9.969, 7.276], [10.704, 5.033, 7.894], [7.884, 0.935, 8.47], [6.078, 4.384, 12.41], [6.506, 4.597, 6.684], [0.578, 8.707, 12.203], [7.685, 9.601, 0.116], [0.289, 1.703, 0.447], [11.123, 3.099, 0.121], [11.059, 8.931, 6.485], [7.969, 2.458, 10.227], [11.256, 12.602, 3.637], [3.673, 9.59, 1.207], [8.347, 5.764, 7.638], [0.881, 5.149, 10.215], [5.888, 7.649, 10.212], [10.305, 11.074, 12.627], [6.542, 7.674, 12.524], [10.996, 9.05, 8.799], [2.721, 9.594, 11.784], [1.574, 7.316, 3.578], [7.646, 7.9, 8.52], [3.646, 10.137, 8.446], [4.16, 2.827, 10.148], [2.975, 4.222, 1.98], [8.897, 0.155, 0.651], [7.935, 5.766, 0.338], [0.589, 0.674, 11.006], [8.897, 10.181, 10.932], [1.687, 11.677, 12.155], [3.847, 9.607, 6.102], [1.02, 5.418, 2.252], [4.081, 0.179, 2.545], [0.351, 9.111, 9.865], [5.302, 12.677, 11.698], [9.474, 10.481, 5.805], [4.578, 7.466, 1.087], [8.759, 5.769, 4.545], [6.564, 9.493, 3.742], [3.643, 8.366, 9.955], [9.311, 5.51, 2.265], [5.081, 4.2, 8.522], [1.873, 9.45, 2.716], [1.379, 7.303, 6.936], [9.375, 8.074, 10.083], [5.361, 10.904, 2.216], [3.211, 0.87, 5.812], [7.652, 11.331, 9.208], [5.445, 2.112, 2.899], [10.493, 12.602, 5.868], [5.628, 0.143, 5.62], [0.533, 3.651, 5.387], [6.734, 7.059, 3.995], [1.288, 3.478, 8.668], [3.058, 4.373, 7.534], [10.899, 2.639, 8.241], [10.299, 3.358, 2.302], [6.007, 5.37, 10.265], [2.406, 2.622, 0.375], [12.467, 3.528, 3.211], [5.99, 2.231, 11.423], [1.74, 0.381, 7.689], [11.666, 5.104, 11.647], [9.291, 1.784, 6.787], [9.306, 1.112, 2.778], [5.271, 11.692, 9.444], [11.126, 1.001, 10.008], [4.256, 3.909, 3.876], [8.875, 9.709, 3.652]]}}, "run_times": ["melt and quenches on learned NEPs in LAMMPS, and an anneal on PET-MAD-S 1.6, 6 runs (108 to 110 atoms): 2,755 to 5,823 s each on 4 vCPUs (AMD EPYC, Intel Xeon).", "r²SCAN+rVV10 relaxation in VASP, 6 runs (108 to 110 atoms): 193 to 668 s each on 16 vCPUs (AMD EPYC, Intel Xeon).", "r²SCAN response to a field in VASP, 3 runs (108 to 110 atoms): 723 to 855 s each on 16 vCPUs (AMD EPYC, Intel Xeon).", "r²SCAN+rVV10 force constants in VASP, 3 runs (108 to 110 atoms): 276 to 1,002 s each on 16 vCPUs (AMD EPYC, Intel Xeon).", "r²SCAN+rVV10 elastic constants in VASP, 6 runs (108 to 110 atoms): 595 to 708 s each on 16 vCPUs (AMD EPYC).", "HSE06 levels in VASP, 4 runs (108 to 110 atoms): 63 to 109 s each on 16 vCPUs (AMD EPYC).", "r²SCAN optical spectrum in VASP, 4 runs (108 to 110 atoms): 214 to 519 s each on 16 vCPUs (AMD EPYC, Intel Xeon).", "r²SCAN response to a field in VASP, with no result: 49 s on 16 vCPUs (AMD EPYC)."]}